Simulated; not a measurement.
{"formula": "SnAs4Te7", "space_group": "P-3m1", "property": "Bader charges", "method": {"name": "r²SCAN+rVV10, with Bader's analysis of the density", "program": "our DFT code", "known_error": "In our tests on over 100 crystals, our DFT code's and VASP's mean charges of an element differed by 0.01 e in the median, and by about 0.3 e at most, in perchlorates, where our DFT code's match a calculation with all the electrons."}, "notes": ["Sites are numbered by element in the order of the structure's list, and are given only where an element's atoms differ by 0.05 e or more.", "A Bader charge is not an oxidation state: in a salt it's usually smaller, and in an alloy it also counts how the atoms share the space.", "Our own script averages the atoms' charges, and gives any maximum of the density on a bond between two like atoms of a non-metal or metalloid to those atoms.", "The values leave out spin–orbit coupling.", "The remaining notes are on the crystal's structure and ground state.", "With spin–orbit coupling a gap in r²SCAN+rVV10 is usually too narrow, so it needn't be nearer the real one than the gap without."], "caution": "The crystal's structure or ground state is in some doubt; see the notes after the results.", "values": {"mean_charges_e": {"Sn": 0.66, "As": 0.2, "Te": -0.21}, "charges_of_unlike_sites_e": {"Te1": -0.19, "Te2": -0.09, "Te3": -0.1, "Te4": -0.43}, "mean_basin_volumes_Å3": {"Sn": 24.1, "As": 20.9, "Te": 33.7}}, "structure": {"cell": {"a": 4.117, "c": 23.395}, "sites": [["Sn", "1a", 0, 0, 0], ["As", "2d", "1/3", "2/3", 0.1635], ["As", "2d", "1/3", "2/3", 0.4225], ["Te", "1b", 0, 0, 0.5], ["Te", "2c", 0, 0, 0.229], ["Te", "2d", "1/3", "2/3", 0.6445], ["Te", "2d", "1/3", "2/3", 0.9154]], "relaxed_in": "r²SCAN+rVV10", "starting_structure": "a calculated one from the Open Quantum Materials Database"}, "ground_state": {"method": "r²SCAN+rVV10", "program": "our DFT code", "energy_above_hull_meV_per_atom": 27, "magnetic_order": "none"}, "notes_on_the_results": {"notes": ["The remaining notes are on the crystal's structure and ground state.", "In r²SCAN+rVV10, a gap as narrow as this crystal's is often half the real one, or less."]}, "run_times": {"this_property": ["Our DFT code, r²SCAN+rVV10 single point with Bader charges (12 atoms, 144 k-points): 29 s on 4 vCPUs (AMD EPYC)."]}}